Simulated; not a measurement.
{"formula": "Li2AgPO4", "space_group": "I-42m", "property": "Bader charges", "method": {"name": "r²SCAN, with Bader's analysis of the density", "program": "our DFT code", "known_error": "In our tests on over 100 crystals, our DFT code's and VASP's mean charges of an element differed by 0.01 e in the median, and by about 0.3 e at most, in perchlorates, where our DFT code's match a calculation with all the electrons."}, "notes": ["A Bader charge is not an oxidation state: in a salt it's usually smaller, and in an alloy it also counts how the atoms share the space.", "Our own script averages the atoms' charges, and gives any maximum of the density on a bond between two like atoms of a non-metal or metalloid to those atoms.", "The remaining notes are on the crystal's structure and ground state.", "r²SCAN puts Cu's and Ag's filled d levels too high, so such a compound's gap is typically 0.8 to 1.5 eV too narrow, and can close."], "values": {"mean_charges_e": {"Li": 0.9, "Ag": 0.65, "P": 3.85, "O": -1.58}, "mean_basin_volumes_Å3": {"Li": 3.1, "Ag": 18.7, "P": 2.8, "O": 14.7}}, "structure": {"cell": {"a": 4.827, "c": 7.415}, "sites": [["Li", "4d", 0, 0.5, 0.25], ["Ag", "2a", 0, 0, 0], ["P", "2b", 0, 0, 0.5], ["O", "8i", 0.1828, 0.1828, 0.3765]], "relaxed_in": "r²SCAN", "starting_structure": "a calculated one from the Alexandria database"}, "ground_state": {"method": "r²SCAN", "program": "our DFT code", "energy_above_hull_meV_per_atom": 22, "magnetic_order": "none"}, "run_times": {"this_property": ["Our DFT code, r²SCAN single point with Bader charges (8 atoms, 432 k-points): 13 s on 4 vCPUs (Intel Xeon)."]}}